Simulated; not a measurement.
{"formula": "Ta3Mo5", "space_group": "Immm", "property": "surface energy and work function", "of": {"face": "(0 1 1)", "terminations": ["Ta, with Mo at 0.55 Å and Ta at 1.09 Å beneath it as cut", "Mo, with Mo at 0.52 Å, Ta at 1.09 Å, Mo at 1.65 Å and Mo at 2.17 Å beneath it as cut"]}, "method": {"name": "r²SCAN on a slab", "program": "dft", "known_error": "In our r²SCAN tests, work functions were 0.2 eV too low on average and up to 0.7 (37 faces of 16 crystals), and five elements' mean surface energies within 21% of measurement; compounds' are untested."}, "notes": ["The surface stress is rough: in our test on one face of a metal, it went from 0.8 to 1.9 N/m with the mesh and the thickness.", "The cut breaks 33.5 Ta–Mo (2.77 to 3.17 Å), 20.1 Mo–Mo (2.77 to 3.25 Å) and 6.7 Ta–Ta (3.20 Å) bonds per nm², for the two new faces together.", "The slab's two sides differ, so its energy and stress are their means, and any pair of numbers is in the order of the terminations.", "The slab is bare and stoichiometric. A learned potential (PET-OMat) chose its cut and starting positions, from which r²SCAN relaxed it, with its middle held. A reconstruction may have been missed, and no other thickness was tried.", "The values leave out spin–orbit coupling."], "values": {"mean_surface_energy_J_per_m2": 3.3, "work_function_eV": [4.22, 4.3], "mean_tensile_surface_stress_averaged_over_directions_N_per_m": 3.1, "outer_atoms_move_out_from_slab_middle_A": [{"Ta": -0.17}, {"Mo": -0.22}]}, "structure": {"cell": {"a": 3.198, "b": 4.524, "c": 18.127}, "sites": [["Ta", "2a", 0, 0, 0], ["Ta", "4j", 0.5, 0, 0.3753], ["Mo", "2c", 0.5, 0.5, 0], ["Mo", "4i", 0, 0, 0.2474], ["Mo", "4j", 0.5, 0, 0.1287]], "relaxed_in": "r²SCAN", "starting_structure": "a calculated one from the Alexandria database", "slab": {"atoms": 24, "thickness_A": 13.2, "surface_cell": {"a": 3.2, "b": 9.48, "gamma": 80.3}}}, "ground_state": {"method": "r²SCAN", "program": "dft", "energy_above_hull_meV_per_atom": 4, "magnetic_order": "none"}, "notes_on_the_results": {"notes": ["Another cut of this face gives 3.28 J/m², as the mean of its two sides.", "Another cut of this face gives 3.29 J/m²."]}, "run_times": {"this_property": ["The learned potential PET-OMat, first guess at the structure, which DFT may not use (8 atoms): 8 s on 4 vCPUs (AMD EPYC).", "The learned potential PET-OMat, screening and relaxations of candidate slabs, 3 runs (at most 112 atoms): from 28 s (1 face) to 2.8 min (14 faces) on 16 vCPUs, summing to 3.8 min.", "r²SCAN relaxation in a fixed cell, 7 runs (cell with vacuum): from 25 s (16 atoms, 96 k-points, 5 steps) to 82 s (48 atoms, 24 k-points, 6 steps) on 16 vCPUs (AMD EPYC), summing to 6.4 min.", "r²SCAN single point, 12 runs: from 27 s (16 atoms, 204 k-points, cell with vacuum) to 99 s (8 atoms, 1,530 k-points) on 16 vCPUs, summing to 11 min.", "Together these used 5.7 vCPU-hours.", "These runs were for 7 cuts of its faces together."]}}